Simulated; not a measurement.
{"formula": "HfFe5", "space_group": "F-43m", "property": "magnetic ground state among collinear orders", "method": {"name": "r²SCAN", "program": "dft", "known_error": "On metals of V to Ni other than oxides and halides in our tests, it told rightly whether a magnet has a net moment or is an antiferromagnet in 82 of 96, made strong magnets' net moments 14% too large on average, and gave moments to 13 of 22 that have no magnetic order. Its competing phases and elements may have used any of our builds. Put on one zero, their energies agreed within 0.13 meV per atom in nine of ten, but about one magnetic run in fifty ended in another state."}, "notes": ["The moments are spins alone, and a site's is that within a sphere whose radius is about 0.4 of its atom's shortest bond.", "A label such as Fe1 counts that element's sites, in the structure's order.", "The values with spin–orbit coupling rest on a further run, with no atom moved and the spins started along c. All the others leave it out.", "Moments that are too large can reverse the polarisation's sign, as they do in iron.", "In our tests r²SCAN made most magnetic metals' net moments too large, a few by over half. A weak moment can be several times too large, and even a large one may not be real."], "caution": "Some of these results are doubtful; see the notes after them.", "values": {"magnetic_order": "ferrimagnetic", "kind_of_order_is_decided_in_this_method": true, "net_moment_μB_per_formula_unit": 11.72, "magnetisation_T": 1.71, "site_moments_μB": {"Hf": -0.54, "Fe1": 3.1, "Fe2": 2.56}, "spin_polarisation_at_fermi_level_percent": -34, "with_spin_orbit": {"sizes_of_spin_moments_μB": {"Hf": 0.52, "Fe": {"from": 2.61, "to": 3.12}}, "net_spin_moment_μB_per_formula_unit": 11.99}, "without_it_on_the_same_k_points": {"sizes_of_spin_moments_μB": {"Hf": 0.52, "Fe": {"from": 2.61, "to": 3.12}}, "net_spin_moment_μB_per_formula_unit": 12.0}, "list_of_orders": [{"order": "parallel spins on Fe1 and Fe2 with Hf opposed", "energy_meV_per_magnetic_atom": 0}, {"order": "spins opposed in none of the Fe2–Fe2 pairs at 2.41 Å, half at 2.43 Å and 1/4 of the Fe1–Fe2 pairs at 2.83 Å", "energy_meV_per_magnetic_atom": 237}, {"order": "spins opposed in 2/3 of the Fe2–Fe2 pairs at 2.41 Å, none at 2.43 Å and 1/3 of the Fe1–Fe2 pairs at 2.83 Å", "energy_meV_per_magnetic_atom": 246}]}, "structure": {"cell": {"a": 6.84}, "sites": [["Hf", "4a", 0, 0, 0], ["Fe", "4c", 0.25, 0.25, 0.25], ["Fe", "16e", 0.6246, 0.6246, 0.6246]], "relaxed_in": "r²SCAN", "starting_structure": "a calculated one from the Open Quantum Materials Database"}, "ground_state": {"method": "r²SCAN", "program": "dft", "energy_above_hull_meV_per_atom": 0}, "notes_on_the_results": {"notes": ["By their coarse meshes of k-points, the list's energies can be several meV off.", "The polarisation is averaged over about 0.1 eV, and is negative since it favours the minority spin.", "This is the lowest state found from 12 collinear starts. The list's distances and energies, per Fe, are from rougher runs with fewer k-points, on the structure relaxed from parallel spins. With the two compared states relaxed and with the full k-points, the best other state whose large spins aren't parallel lies 222 meV per Fe higher. The list leaves out further states, from +317 up."]}}